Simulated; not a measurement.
{"reaction": "SeBr2 → SeBr + Br", "what": "Loss of Br from selenium dibromide as a radical, in the gas", "about": "Each species is calculated as one uncharged molecule in vacuum, in its lowest form found, whatever its form in a real solid, liquid or vapour. Molecules are chosen to fill series, and some have never been made.", "series": ["Loss of Br from MBr2 as a radical, in the gas", "Loss of X from SeX2 as a radical, in the gas", "Loss of Br from SeBrZ as a radical, in the gas"], "method": {"program": "The DFT code, in Gaussian basis sets, with all electrons and scalar relativity (X2C).", "structures": "Shapes, conformers and spins were searched with the learned potential OrbMol-v2. The lowest few of each spin were then relaxed in PBE0-D3(BJ), which also gave the harmonic vibrations. That used x2c-TZVPPall on C and H, and the energies' basis on other atoms.", "energies": "Single points on those structures, each with a search for lower electronic states, in x2c-TZVPPall (quadruple zeta from K on) with added diffuse functions, and with no counterpoise correction. Open shells are unrestricted, and so is a singlet where that lowers it. Each species has the spin that is lowest in ωB97M-V, which is the main method. ωB97M(2) is a double hybrid.", "CCSD(T)": "On restricted Hartree–Fock orbitals, in x2c-TZVPPall, plus MP2's change on going to x2c-QZVPPall with added diffuse functions. Hf to Hg instead have cc-pwCVTZ-PP and cc-pwCVQZ-PP, with core potentials. The valence is correlated, with any shells just under it, and the rest is frozen. It isn't extrapolated to a complete basis.", "thermal_terms": "An ideal gas at 1 bar, of rigid rotors with PBE0-D3(BJ)'s unscaled harmonic vibrations. The entropy of modes under about 100 cm⁻¹ is damped by Grimme's formula. Only one conformer counts, so entropies and free energies of floppy molecules are rough. All the methods share these terms, and the spin–orbit shift.", "charges_and_bond_orders": "Intrinsic charges and spin populations come from the DFT code's own form of intrinsic atomic orbitals, and bond orders are Wiberg–Mayer indices in similar orbitals.", "spin_orbit_coupling": "Only degenerate radicals' first-order lowering is counted, from their PBE0 orbitals, or for a free atom from the DFT code's built-in PBE atom."}, "check_against_measurements": "On 36 measured main-group bond enthalpies (nearly all to H, halogens or alkyls, and none of them to Ga or In), ωB97M-V is off by a mean of 10 kJ/mol (3.1%), and passes the marks that were set beforehand. Its changes between like molecules are 18% off, and 40 of the 40 clear ones have the right sign. The other methods' mean errors are PBE0-D3(BJ) 4.7% on 39, r²SCAN-D4 5.4% on 39, ωB97M(2) 3.3%, CCSD(T) 3.3% on 38. Cases that the two ωB97M functionals were probably fitted to don't count for those.", "check_of_the_search": "Of 139 random reactions that were searched again, with 2.5 times the effort and other random starts, 0 of 263 species and 2 of 32 saddles came out over 4 kJ/mol lower. The largest fall in a barrier was 41 kJ/mol (13%). The reaction enthalpies moved by a mean of 0.1 kJ/mol (0.04%). That leaves out 1 whose repeat hadn't ended.", "products_less_reactants": {"enthalpy_at_298_K_kJ_per_mol": {"ωB97M-V": 184.1, "PBE0-D3(BJ)": 200.1, "r²SCAN-D4": 200.3, "ωB97M(2)": 195.0, "CCSD(T)": 190.0}, "agreement": "The 5 values agree on its sign. They span 16 kJ/mol, or 9% of ωB97M-V's.", "its_parts_kJ_per_mol": {"ωB97M-V electronic energy": 212.1, "spin–orbit shift": -27.6, "PBE0-D3(BJ) zero-point energy": -2.3, "heating to 298 K": 1.9}, "PBE0-D3(BJ)_entropy_at_298_K_J_per_mol_K": 115, "ωB97M-V_Gibbs_energy_at_1_bar_kJ_per_mol": {"298 K": 150, "500 K": 126, "700 K": 102}, "D3(BJ)_dispersion's_part_of_PBE0's_value_kJ_per_mol": 5.9}, "the_broken_bond_in_PBE0-D3(BJ)": {"ligand": "Br", "distances_Å": {"Se–Br": 2.3}, "bond_order": 0.99, "relaxed_force_constant_N_per_m": 219, "ligand's_intrinsic_charge_e": -0.11, "ligand's_Bader_charge_e": -0.19, "electronic_energy_to_part_the_unrelaxed_fragments_kJ_per_mol": 229, "their_relaxation_afterwards_kJ_per_mol": {"the rest": -1, "the ligand": 0}}, "ceilings_on_the_rate": {"method": "A rough ceiling, as no path was searched: the equilibrium constant, times the rate at which the two products would rejoin if every collision of hard spheres 5 Å across did so, and at most kT/h. A barrier to rejoining, a change of spin or the need to line up makes the real rate lower, perhaps by powers of ten. It's the forward rate alone, in the high-pressure limit, so a small molecule at a reactor's pressure can be far slower, and a surface far faster. The rates aren't checked against measurements, and an error of 10 kJ/mol changes one 8-fold at 300 °C. The methods share their entropies, whose error can be tenfold too, and isn't in the spread.", "200 °C": {"log10_of_the_rate_per_s": {"ωB97M-V": -4.6, "PBE0-D3(BJ)": -6.3, "r²SCAN-D4": -6.4, "ωB97M(2)": -5.8, "CCSD(T)": -5.2}, "spread_across_methods_in_powers_of_ten": 1.8, "in_ωB97M-V": {"set_by": "the products' parting", "ΔH_kJ_per_mol": 184, "log10_of_the_prefactor_of_exp(−ΔH/RT)_per_s": 15.8}}, "300 °C": {"log10_of_the_rate_per_s": {"ωB97M-V": -1.0, "PBE0-D3(BJ)": -2.5, "r²SCAN-D4": -2.5, "ωB97M(2)": -2.0, "CCSD(T)": -1.6}, "spread_across_methods_in_powers_of_ten": 1.5, "in_ωB97M-V": {"set_by": "the products' parting", "ΔH_kJ_per_mol": 184, "log10_of_the_prefactor_of_exp(−ΔH/RT)_per_s": 15.8}}, "400 °C": {"log10_of_the_rate_per_s": {"ωB97M-V": 1.4, "PBE0-D3(BJ)": 0.2, "r²SCAN-D4": 0.2, "ωB97M(2)": 0.6, "CCSD(T)": 1.0}, "spread_across_methods_in_powers_of_ten": 1.3, "in_ωB97M-V": {"set_by": "the products' parting", "ΔH_kJ_per_mol": 185, "log10_of_the_prefactor_of_exp(−ΔH/RT)_per_s": 15.8}}}, "species": [{"species": "SeBr2", "name": "selenium dibromide", "formula": "Br2Se", "spin": "singlet", "starts_relaxed": {"by the learned potential": 8, "by DFT, until clearly higher": 3}, "in_PBE0-D3(BJ)": {"bonds_to_the_centre": [{"ligand": "Br", "count": 2, "distances_Å": {"Se–Br": 2.3}, "bond_order": 0.99, "relaxed_force_constant_N_per_m": 219, "ligand's_intrinsic_charge_e": -0.11}], "angles_degrees": {"Br–Se–Br": [103]}, "centre's_charge_e": {"intrinsic": 0.22, "Bader": 0.37}, "dipole_moment_D": 0.64, "highest_filled_level_eV": -6.85, "orbital_gap_eV": 3.82, "zero_point_energy_kJ_per_mol": 4.3, "entropy_at_298_K_J_per_mol_K": 317, "strongest_harmonic_infrared_bands_[cm⁻¹,km/mol]": [[306, 30]], "atoms_Å": "Se 0.000 0.000 0.000; Br 1.222 -1.795 0.757; Br -2.119 -0.473 0.758"}}, {"species": "SeBr", "name": "selenium monobromide", "formula": "BrSe", "spin": "doublet", "⟨S²⟩_in_ωB97M-V": 0.754, "starts_relaxed": {"by the learned potential": 8, "by DFT, until clearly higher": 1}, "in_PBE0-D3(BJ)": {"bonds_to_the_centre": [{"ligand": "Br", "count": 1, "distances_Å": {"Se–Br": 2.261}, "bond_order": 1.22, "relaxed_force_constant_N_per_m": 261, "ligand's_intrinsic_charge_e": -0.04}], "centre's_charge_e": {"intrinsic": 0.04, "Bader": 0.16}, "centre's_intrinsic_spin_population": 0.87, "dipole_moment_D": 0.23, "highest_filled_level_eV": -6.7, "orbital_gap_eV": 2.27, "zero_point_energy_kJ_per_mol": 2.0, "entropy_at_298_K_J_per_mol_K": 256, "strongest_harmonic_infrared_bands_[cm⁻¹,km/mol]": [[334, 8]], "atoms_Å": "Se 0.000 0.000 0.000; Br -0.060 -2.099 0.837"}}, {"species": "Br", "name": "bromine atom", "formula": "Br", "smiles": "[Br]", "spin": "doublet", "⟨S²⟩_in_ωB97M-V": 0.752}], "run_times": ["search over shapes, conformers and spins, with the learned potential OrbMol-v2, 2 runs (2 to 3 atoms): 8 to 10 s each on 4 vCPUs (AMD EPYC).", "PBE0-D3(BJ) relaxations and vibrations, in the DFT code, 3 runs (1 to 3 atoms): 7 to 152 s each on 4 vCPUs (AMD EPYC, Intel Xeon).", "single points in four functionals, with PBE0's charges and bond orders, in the DFT code, 3 runs (1 to 3 atoms): 12 to 96 s each on 4 vCPUs (AMD EPYC, Intel Xeon).", "CCSD(T) in a triple-zeta basis, and MP2 in a quadruple-zeta one, in the DFT code (3 atoms): 13 s on 8 vCPUs (AMD EPYC).", "CCSD(T) in a triple-zeta basis, and MP2 in a quadruple-zeta one, in the DFT code, 2 runs (1 to 2 atoms): 4 to 20 s each on 4 vCPUs (AMD EPYC).", "PBE0-D3(BJ) single points of the two unrelaxed fragments, in the DFT code (2 atoms): 10 s on 4 vCPUs (AMD EPYC)."]}